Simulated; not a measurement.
{"formula": "Y2Co4Ge3P", "space_group": "P4mm", "property": "orbital make-up of the electronic states", "method": {"name": "r²SCAN, with Löwdin's projections of the states", "program": "our DFT code", "known_error": "In our tests on 61 crystals, our DFT code and VASP agreed within 0.05 eV on a centre and 1 point on a share nine times in ten, but another choice of orbitals often changes a share by 10 to 60% of itself, and typically moves a centre by 0.1 eV, or by 0.3 for an early metal's d and 0.7 for a metal's p."}, "notes": ["Our DFT code projects the states on free atoms' orbitals, made orthogonal by Löwdin's method, and our own script averages over energy, so counts and shares are approximate.", "A shell's centre is the mean energy of the middle 80% of its filled states, over all its element's atoms, and its marks are the means around their 10% and 90% points. Its count includes its share of the bonds, so a formally empty shell has one too.", "Energies are from the Fermi level, and states are counted down to −12 eV, or −17 for Y 4d, Ge 4s, Ge 4p and P 3p. A shell may have gaps between its marks, so its centre is a mean and needn't be a level. Weight in a distant band can pull a mark far out, and the centre too.", "Densities of states are of both spins, and are converged to about 5%, except beside narrow peaks and in dips. Those at the Fermi level are averaged over about 0.1 eV, so beside a steep edge they take in its tail.", "The rest of the states lies in shells that aren't named, such as most elements' outer s, or in no orbital, as between the atoms. Most metals' empty p shells aren't projected on, so their neighbours' counts and shares take in part of that weight.", "The d shell of Y is wide enough to take in part of the neighbours' states, so its weight in the filled states and at the Fermi level can be too high.", "The remaining notes are on the crystal's structure and ground state.", "r²SCAN puts the magnetic metals Cr, Fe and Co too low in energy beside many of their compounds, so one that has been made can seem unstable, most of all where that element is among its competing phases.", "r²SCAN can give a metal moments that are too large, or that the real one lacks, and can choose the wrong order."], "caution": "The crystal's structure or ground state is in some doubt; see the notes after the results.", "structure": {"cell": {"a": 3.925, "c": 9.815}, "sites": [["Y", "1a", 0, 0, 0], ["Y", "1b", 0.5, 0.5, 0.4883], ["Co", "2c", 0.5, 0, 0.2318], ["Co", "2c", 0.5, 0, 0.7467], ["Ge", "1a", 0, 0, 0.3596], ["Ge", "1a", 0, 0, 0.6215], ["Ge", "1b", 0.5, 0.5, 0.8709], ["P", "1b", 0.5, 0.5, 0.1289]], "relaxed_in": "r²SCAN", "starting_structure": "a calculated one, made by putting other elements into a structure from the Materials Project or the Crystallography Open Database and relaxing it with the learned potential PET-OMat"}, "values": {"filled_shells": {"Y 4d": {"electrons_per_atom": 2.2, "centre_eV": -3.03, "lower_mark_eV": null, "upper_mark_eV": -0.4}, "Co 3d": {"electrons_per_atom": 8.0, "centre_eV": -1.96, "lower_mark_eV": -3.9, "upper_mark_eV": -0.7}, "Ge 4s": {"electrons_per_atom": 1.4, "centre_eV": -9.53, "lower_mark_eV": -11.2, "upper_mark_eV": -5.5}, "Ge 4p": {"electrons_per_atom": 3.0, "centre_eV": -3.76, "lower_mark_eV": -6.5, "upper_mark_eV": -1.7}, "P 3p": {"electrons_per_atom": 3.7, "centre_eV": -4.92, "lower_mark_eV": -6.8, "upper_mark_eV": -2.2}}, "states_at_the_fermi_level_per_eV_per_atom": 0.45, "mean_states_per_eV_per_atom_in_ranges_from_the_fermi_level": {"−1.5 to 0 eV": 1.03, "−0.3 to 0 eV": 0.48, "0 to 0.3 eV": 0.56, "0 to 1.5 eV": 0.5}, "shares_at_the_fermi_level_percent": {"Co 3d": 57, "Y 4d": 19, "Ge 4p": 12, "P 3p": 3, "Ge 4s": 1, "the rest": 7}, "states_at_the_fermi_level_per_eV_per_atom_of_its_element": {"Y 4d": 0.44, "Co 3d": 0.64, "Ge 4s": 0.022, "Ge 4p": 0.19, "P 3p": 0.15}}, "ground_state": {"method": "r²SCAN", "program": "our DFT code", "energy_above_hull_meV_per_atom": 6, "magnetic_order": "ferromagnetic", "kind_of_order_is_decided_in_this_method": false}, "notes_on_the_results": {"notes": ["Part of Y 4d lies far down, among the s bands, which pull its lower mark down to −8.9 eV, so that isn't given as a value.", "Within 1.5 eV of the Fermi level the density of states, per eV and atom and averaged over about 0.1 eV, is highest (2.00) at −1.45 eV. It stays above half of that from −2.03 to −0.93 eV, which reaches beyond those 1.5 eV. Within 1.5 eV of the Fermi level it is lowest (0.26) at the upper end of that range.", "The remaining notes are on the crystal's structure and ground state.", "The magnetic order is undecided, since the lowest states are too close to rank with confidence."]}, "run_times": {"this_property": ["Our DFT code, r²SCAN single point with density of states (10 atoms, 324 k-points, 2,023-point k-mesh for the density of states, spin-polarised): 54 s on 16 vCPUs (AMD EPYC)."]}}